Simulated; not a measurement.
{"fragment": "AlF2", "formula": "AlF2", "face": "γ-TiAl(110)", "about": "Part of a network of reactions for the thermal atomic layer deposition of TiAl on itself. The slab was cut from the crystal at rev-vdW-DF2's lattice (a = 2.808, c = 4.064 Å), and is 8.4 Å thick, with its lowest 57% of atoms held and Al outermost. Its indices are those of the usual four-atom cell, whose a is √2 times that one. In rev-vdW-DF2 it had the lowest surface energy, by only 1 to 3%, of 8 endings of 5 low-index faces that aren't polar, each in its smallest cell, at chemical potentials midway between those of the film's equilibria with its two neighbouring solids. In rev-vdW-DF2's tests of this slab with Cl, CO and an adatom, a finer k-mesh than the energies' moved an energy of adsorption by up to 0.02 eV (1.3%), a wider cell (where the site was the same) by 0.02 eV (1.4%), and more held layers by 0.09 eV (6.0%), where the percentages are of those energies' mean size. The film is taken to be this form of the crystal, though it may grow in another, or be amorphous. The clean slab has no moment in rev-vdW-DF2, but r²SCAN+rVV10 has a magnetic state that is 5 meV an atom lower, which isn't used.", "method": "Plane-wave PAW DFT. rev-vdW-DF2 made the structures and vibrations, from starts that learned potentials proposed, and r²SCAN+rVV10, optB88-vdW and RPBE are single points on those structures. optB88-vdW is close kin to rev-vdW-DF2, so their agreement shows little, and RPBE has no dispersion, so it binds large fragments too weakly. A star marks what is adsorbed. Each fragment is alone in its cell on a clean face, where a film that grows is crowded and rough. Energies are electronic, with no zero-point energy unless they say so. The slab is Al48Ti36, with its lowest 48 atoms held, in a cell of 1.37 nm² by 25 Å, with a dipole correction. Its k-mesh is 2×2 shifted for structures and 3×3 for energies, which are extrapolated from a Gaussian smearing of 0.2 eV. Each energy had a search for lower electronic states. rev-vdW-DF2's also tested for a magnet, and the other methods have spin only where it found one. Free molecules and solids were relaxed in rev-vdW-DF2 too, in cells and meshes of their own, and each method has one cutoff for them and the slab. Atoms count as bonded within 1.22 times the sum of their covalent radii plus 0.1 Å, and hollows of different stacking aren't told apart. Wavenumbers are with the slab held still, so by the reduced mass the stretch of a bond to one of its atoms is too low, by up to about half where that atom is much the lighter.", "search": "The learned potential PET-MAD relaxed 112 starts, which were made by docking it at random sites. It then tried 64 changes to the lowest. Another learned potential relaxed 144 more starts. DFT relaxed 4 of the proposed structures.", "known_errors": ["Against 9 binding energies of H, O and small molecules on Ru, Rh and Ir, derived from measurements, the mean absolute error was 0.33 eV (29% of the mean size) in rev-vdW-DF2, 0.49 (43%) in r²SCAN+rVV10, 0.33 (29%) in optB88-vdW and 0.29 (25%) in RPBE. In rev-vdW-DF2, all of them were too strong. RPBE's error is mostly that of NH₃ and two alkanes, which it binds too weakly or not at all. In rev-vdW-DF2, 7 differences between them of over 0.2 eV (0.61 on average) were 25% off, and 100% had the right sign. So rev-vdW-DF2 missed our pass mark (0.2 eV and 25%, with differences under 50% off and 85% right in sign). Trends between faces are barely tested. No measured case had a halogen, a precursor or a large ligand, or was on Mo or a compound.", "In all 26 whole reactions that were checked against tabulated enthalpies (of metal halides, carbonyls and RuO₄), all four methods put the way from the gaseous precursor to the film too far uphill, by a mean 1.6 to 1.9 eV a molecule (47% to 57% of the mean size). Their spread doesn't show this error, and how it's shared among the steps is unknown.", "A random 75 early fragments were searched again, about three times as hard and from another seed. In rev-vdW-DF2 that found a state over 0.1 eV lower (3% of a mean formation energy) in 6 of them, by at most 0.8 eV. The larger ones among them had had about 50 to 65 starts on PET-MAD, where later ones have 112."], "first_starts_that_became_something_else_on_PET-MAD": {"AlF* + F*": 3}, "formation_energy_eV": {"reaction": "Al(solid) + 2 HF(g) → AlF2* + H2(g)", "rev-vdW-DF2": -3.94, "r²SCAN+rVV10": -4.17, "optB88-vdW": -4.18, "RPBE": -3.46, "range": "0.72 eV, 18% of their mean size (0.24 eV without RPBE)", "signs": "agree"}, "in_rev-vdW-DF2": {"bonded": "Al to 4 Al and 1 Ti; F to 1 Al", "bonds_to_the_slab_Å": {"Al1–Ti(s)": [2.62], "Al1–Al(s)": [2.73, 2.87, 2.9, 3.04], "F2–Al(s)": [1.9]}, "own_bonds_Å": {"Al1–F2": 1.84, "Al1–F3": 1.67}, "bader_charge_e": -0.71, "bader_charges_e": {"Al1": 1.15, "F2": -0.97, "F3": -0.88}, "work_function_eV": {"clean": 4.29, "with_it": 4.74}, "d_band_centre_of_the_bonded_atoms_when_clean_eV": 1.13, "largest_move_of_a_slab_atom_Å": 0.2, "poses_and_their_eV_above_it_on_the_structures_mesh": [["Al to 4 Al and 1 Ti; F to 1 Al", 0.0], ["Al to 4 Al and 1 Ti; F to 1 Al (×2)", 0.46]], "structure_Å": "Al1 0.00 0.00 1.34; F2 -1.42 -1.05 1.88; F3 0.64 0.50 2.80; Ti(s) 0.08 0.18 -1.28; Al(s) 2.22 -1.22 -0.01; Al(s) -2.09 -1.27 0.12; Al(s) 2.21 1.58 -0.02; Al(s) -2.00 1.60 -0.04"}, "run_times": ["a search for a fragment's poses with the learned potential PET-MAD (87 atoms): 486 s on 16 vCPUs (Intel Xeon).", "relaxations with a learned potential, and not DFT (87 atoms): 19 s on one shared H100.", "rev-vdW-DF2 relaxation of a slab, 5 runs (84 to 87 atoms): 24 to 98 s each on 16 vCPUs (AMD EPYC, Intel Xeon).", "rev-vdW-DF2 single point on a slab, with a search for lower electronic states, 3 runs (84 to 87 atoms): 22 to 292 s each on 16 vCPUs (AMD EPYC).", "r²SCAN+rVV10 single point on a slab, with a search for lower electronic states, 2 runs (84 to 87 atoms): 85 to 134 s each on 16 vCPUs (AMD EPYC, Intel Xeon).", "optB88-vdW single point on a slab, with a search for lower electronic states, 2 runs (84 to 87 atoms): 35 to 50 s each on 16 vCPUs (AMD EPYC).", "RPBE single point on a slab, with a search for lower electronic states, 2 runs (84 to 87 atoms): 26 to 32 s each on 16 vCPUs (AMD EPYC).", "rev-vdW-DF2 force constants of an adsorbate by finite differences in the DFT code (87 atoms): 287 s on 16 vCPUs (Intel Xeon)."]}